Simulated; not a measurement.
{"material": "amorphous In₁₉Ge₁₃Se₆₈", "nominal_atomic_percent": {"Ge": 13.0, "In": 19.0, "Se": 68.0}, "how_its_cells_were_made": "A learned potential (a NEP) cooled 6 melts of about 100 atoms (starting temperature 1200 K) at 0.7 K/ps, under 0.3 GPa, and another, PET-MAD, annealed them. VASP, in r²SCAN+rVV10 without spin, then relaxed each glass's atoms and volume at 0 K. The melts were cooled under a load, which was chosen to bring six trial glasses near their measured densities. So fast a quench leaves more disorder than a real glass has, and the composition may really crystallise or unmix.", "cell": "Number 5 of 6. One cell's values scatter about the glass's.", "atoms_in_the_cell": {"Ge": 13, "In": 18, "Se": 66}, "structure": {"method": "A learned potential's quench, last relaxed in r²SCAN+rVV10 by our DFT code.", "cubic_cell_side_angstrom": 14.101, "positions_angstrom": {"Ge": [[10.84, 1.6, 12.48], [10.2, 9.27, 1.56], [10.96, 10.73, 9.08], [7.27, 11.41, 0.62], [12.69, 13.45, 10.53], [1.3, 6.74, 0.2], [5.2, 13.5, 12.56], [0.4, 11.33, 8.19], [8.58, 2.24, 7.38], [2.23, 1.72, 5.99], [6.61, 13.74, 6.32], [5.6, 11.02, 5.09], [1.24, 1.14, 2.77]], "In": [[3.9, 13.43, 8.79], [3.92, 6.71, 9.24], [10.58, 7.68, 12.12], [12.82, 6.56, 3.84], [4.83, 9.71, 12.38], [6.72, 6.6, 11.25], [6.46, 8.11, 1.89], [12.36, 0.05, 1.22], [12.24, 9.53, 5.84], [0.65, 6.13, 7.03], [1.87, 12.11, 11.56], [3.61, 7.46, 5.02], [12.99, 4.65, 12.96], [9.77, 4.6, 10.45], [10.25, 4.42, 5.57], [4.1, 5.0, 13.41], [9.07, 7.9, 7.78], [6.77, 5.96, 5.74]], "Se": [[11.26, 3.19, 0.06], [10.06, 10.52, 6.86], [2.11, 9.24, 12.14], [2.38, 0.55, 10.69], [7.42, 9.51, 4.79], [3.44, 10.05, 5.01], [9.5, 9.12, 10.09], [0.25, 2.03, 4.71], [2.05, 2.89, 8.05], [1.34, 6.17, 4.47], [13.13, 6.45, 0.78], [5.39, 6.29, 3.44], [3.92, 1.4, 12.33], [1.5, 12.85, 2.91], [7.97, 5.72, 8.9], [10.52, 13.67, 13.57], [0.19, 1.74, 0.81], [6.64, 8.56, 6.83], [5.6, 8.63, 9.98], [2.57, 11.02, 9.18], [7.46, 10.23, 12.74], [13.96, 13.61, 8.53], [5.94, 13.17, 4.11], [8.75, 3.28, 1.87], [13.75, 11.98, 1.83], [13.09, 9.77, 9.36], [8.92, 0.08, 6.46], [11.12, 0.73, 3.49], [12.32, 7.03, 6.59], [0.25, 10.96, 5.88], [6.87, 13.75, 0.15], [14.01, 3.78, 7.79], [5.39, 1.42, 7.48], [10.69, 3.18, 7.87], [5.36, 7.36, 13.65], [6.08, 11.69, 7.38], [3.66, 11.96, 13.51], [12.71, 1.67, 11.0], [6.42, 3.02, 2.0], [9.2, 11.38, 2.12], [1.49, 6.39, 11.92], [1.19, 4.0, 12.01], [3.88, 2.88, 4.61], [9.01, 1.03, 2.65], [12.06, 5.91, 10.77], [8.78, 5.9, 12.68], [5.97, 3.13, 13.8], [11.3, 9.63, 13.61], [10.45, 12.84, 9.96], [9.29, 6.82, 5.37], [5.49, 10.51, 1.93], [8.9, 2.3, 11.33], [8.94, 7.34, 1.81], [4.35, 5.61, 6.85], [3.58, 1.66, 2.63], [7.72, 3.38, 5.43], [12.16, 9.08, 3.16], [2.74, 13.55, 6.35], [11.81, 4.23, 3.57], [5.84, 12.65, 10.47], [7.07, 1.83, 9.15], [1.84, 9.06, 0.39], [13.53, 12.16, 12.29], [1.69, 7.75, 8.67], [4.8, 4.76, 10.84], [2.54, 5.12, 1.34]]}}, "density": {"method": "The volume that VASP's r²SCAN+rVV10 gave after the learned potential's quench.", "known_error": "It was about 4% under the measured density in 32 chalcogenide glasses and films.", "g_per_cm3": 4.87}, "thermal_conductivity": {"method": "Calculated by the harmonic theory of Allen and Feldman, in r²SCAN+rVV10 without spin, by our plane-wave PAW DFT code. That relaxed the cell's atoms again at its volume, to 0.003 eV/Å, and found its force constants by perturbation theory, at 300 eV and Γ. They were interpolated to 4×4×4 wavevectors. The long-ranged forces of the Born charges are left out in this cell, where the filled and empty levels at that k-point, which may be a defect's, lie within 0.5 eV, and the levels there are smeared by 0.05 eV. A mode's diffusivity sums its couplings to the others by the heat flux, and we gave that sum's delta function a Gaussian's standard deviation of 0.41 meV, which is four spacings of the lower half of the modes. The modes have Bose–Einstein statistics, and the structure is frozen at every temperature. Anharmonicity, the long free paths of sound waves, any electrons' heat and a film's interfaces are left out.", "known_error": "It usually reads low, and it failed its check on changes. For about 35 chalcogenide glasses and films at room temperature, it gave a median of about 0.75 of the measured value, and 0.6 to 1.15 for eight in ten. Most bulk selenides read about 0.7, as did Ge₂Sb₂Te₅, the best-measured film, while one laboratory's films and two Te-rich glasses mostly read high. It followed the changes among bulk Ge–Ga–Se glasses, but among like tellurides it did worse than assuming none. Other temperatures are unchecked, and many such glasses soften or crystallise below 600 K.", "at_300_k_w_per_m_k": 0.151, "along_x_y_and_z_at_300_k_w_per_m_k": [0.164, 0.146, 0.143], "by_temperature_w_per_m_k": {"100 K": 0.137, "150 K": 0.145, "200 K": 0.148, "250 K": 0.15, "300 K": 0.151, "400 K": 0.152, "500 K": 0.153, "600 K": 0.153}}, "run_times": ["r²SCAN+rVV10 relaxation, perturbation theory and Allen–Feldman sums in our DFT code (97 atoms): 1,179 s on 16 vCPUs (AMD EPYC)."]}